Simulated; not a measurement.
{"formula": "GaAl3", "space_group": "Pmmm", "property": "Bader charges", "method": {"name": "r²SCAN, with Bader's analysis of the density", "program": "our DFT code", "known_error": "In our tests on over 100 crystals, our DFT code's and VASP's mean charges of an element differed by 0.01 e in the median, and by about 0.3 e at most, in perchlorates, where our DFT code's match a calculation with all the electrons."}, "notes": ["Sites are numbered by element in the order of the structure's list, and are given only where an element's atoms differ by 0.05 e or more.", "A Bader charge is not an oxidation state: in a salt it's usually smaller, and in an alloy it also counts how the atoms share the space.", "Our own script averages the atoms' charges, and gives any maximum of the density on a bond between two like atoms of a non-metal or metalloid to those atoms.", "Electrons between the atoms, as in an electride, count as an atom's unless the density has a maximum there."], "values": {"mean_charges_e": {"Ga": -0.7, "Al": 0.23}, "charges_of_unlike_sites_e": {"Al1": 0.16, "Al2": 0.27}, "mean_basin_volumes_Å3": {"Ga": 19.3, "Al": 15.1}}, "structure": {"cell": {"a": 2.853, "b": 4.014, "c": 5.648}, "sites": [["Ga", "1a", 0, 0, 0], ["Al", "1c", 0, 0, 0.5], ["Al", "2t", 0.5, 0.5, 0.2524]], "relaxed_in": "r²SCAN", "starting_structure": "a calculated one from the Alexandria database"}, "ground_state": {"method": "r²SCAN", "program": "our DFT code", "energy_above_hull_meV_per_atom": 53, "magnetic_order": "none"}, "run_times": {"this_property": ["Our DFT code, r²SCAN single point with Bader charges (4 atoms, 3,240 k-points): 14 s on 4 vCPUs (AMD EPYC)."]}}